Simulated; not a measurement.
{"formula": "LaGa2", "space_group": "I4_1/amd", "property": "optical response and colour of a metal", "method": {"name": "r²SCAN", "program": "dft", "known_error": "In our tests on 21 metals, its reflectance near 633 nm missed the measured one by 4 percentage points in the median, but by 19 to 28 in copper, TiN and AuAl₂, and in an earlier test by 38 in VN."}, "notes": ["The spectrum is that of independent particles, without local fields or spin–orbit coupling. The free electrons' damping isn't calculated, but taken as 0.1 eV. The transitions between bands are smeared by 0.1 eV, and their lifetimes, which would smooth peaks and dips, are left out.", "A reflectance is a flat surface's at normal incidence, and the colour is that of its mirror reflection in daylight. They and ε are means over polarisations. The film is free-standing and has that mean ε, and the sunlight is AM1.5G. The sphere is far smaller than the wavelength, and a value for a range is a mean over photon energy.", "r²SCAN misplaces the f levels of La, so the transitions from or to them are unreliable.", "The lowest plasmon is taken as the first energy at which ε₁ rises through zero with an ε₂ under 2, or under 5 if that zero is sharp. The strongest peak of energy loss can lie far higher. Over 8 eV ε₁ often grazes zero, so the plasmon can be many eV wide, and another zero could have counted. Its energy hasn't been tested against measurement."], "caution": "The crystal's structure or ground state is in some doubt; see the notes after the results.", "structure": {"origin_choice": 2, "cell": {"a": 4.362, "c": 15.004}, "sites": [["La", "4a", 0, 0.75, 0.125], ["Ga", "8e", 0, 0.25, 0.292]], "relaxed_in": "r²SCAN", "starting_structure": "a calculated one from the Alexandria database"}, "values": {"unscreened_plasma_energy_of_free_electrons_eV": 3.82, "least_unscreened_plasma_energy_over_polarisations_eV": 3.66, "polarisation_of_plasmon_and_onset": "none, as they are those of the mean ε", "lowest_plasmon_eV": 13.06, "interband_onset_eV": null, "reflectance_percent": {"450 nm": 47, "550 nm": 48, "633 nm": 47, "650 nm": 47}, "permittivity_at_633_nm": {"ε1": 6.5, "ε2": 18}, "interband_ε2": {"0.5 eV": 23, "0.75 eV": 15, "1 eV": 14, "1.25 eV": 13, "1.5 eV": 15, "2 eV": 18, "3 eV": 13, "5 eV": 11}, "colour_CIELAB": {"L*": 74, "a*": -1, "b*": 0, "C*": 1}, "sunlight_absorbed_by_an_opaque_piece_percent": 51, "daylight_through_a_10_nm_film_percent": 26, "width_of_hyperbolic_range_eV": 0.0, "absorption_of_a_small_sphere_in_water_um2_per_um3": {"400 to 700 nm": 14, "700 to 1350 nm": 6.6}, "mean_interband_ε2_from_800_to_2500_nm": 15}, "ground_state": {"method": "r²SCAN", "program": "dft", "energy_above_hull_meV_per_atom": 23, "magnetic_order": "none"}, "notes_on_the_results": {"notes": ["The free electrons' plasma energy is 3.82 eV (3.9 across c and 3.7 along c). The mean ε₁ first rises through zero at 0.97 eV, but with an ε₂ of 15 that is too damped to count as a plasmon. The lowest zero that is sharp, or has little loss, is the plasmon at 13.06 eV.", "Up to 8 eV, the mean ε₂ of the transitions between bands has a local peak of 18 at 2.0 eV. It is already over 1 at 0.3 eV, the lowest energy that is looked at, so no onset is given. A clear window, in which it stays under 1 just above the plasmon, is looked for only where the plasmon lies under 5 eV.", "At 633 nm, by axis, ε is 6.7 + 14i across c and 6.0 + 26i along c. Depending on the polarisation, it reflects 43% across c and 55% along c, a contrast of 12 points.", "The absorption of a small sphere of it in water has no strong, clear peak between 0.5 and 5 eV, but rises to 50 μm² per μm³ by 5 eV. The sphere's plasmon needs ε₁ near −3.5 and a small ε₂.", "From 2.51 eV to 3.35 eV, ε₁ is negative for one polarisation and positive for another, and that is the widest of several such stretches. But to count as hyperbolic it has to be larger in size than ε₂ in both, and no such range is 0.05 eV wide. Within that stretch it comes nearest at 3.24 eV, where ε is 1.4 + 13i across c and −1.2 + 12i along c.", "The remaining notes are on the crystal's structure and ground state.", "The crystal lies 23 meV per atom above another structure of this formula, a measured one (COD 8101139) in space group P6/mmm."]}, "run_times": {"this_property": ["r²SCAN single point with independent-particle optics (6 atoms, 400 k-points, 200-point k-mesh for the optics, 103 bands, k·p interpolation between the k-points): 39 s on 4 vCPUs (AMD EPYC)."]}}